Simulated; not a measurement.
{"formula": "AgNiS2", "space_group": "R-3m", "property": "magnetocrystalline anisotropy and orbital moments", "method": {"name": "r²SCAN with spin–orbit coupling, in the projected form, by second variation, summed by tetrahedra", "program": "dft", "known_error": "On 20 ferromagnetic metals in our tests, given their measured structures and orders, it had the measured easy direction for 16 and the anisotropy constant within a factor of two for 10, but another order can reverse its sign. r²SCAN has no unique form for spins that can tilt. On 60 random magnets with small cells, in the DFT code but with smearing, older PAW data and coarser k-meshes, the spin–orbit part in its multicollinear form, which we trust less, differed from the projected form's by a median of 21%, and had the other sign for 6. In the projected form, second variation came within 10% of self-consistent runs for 56 of the 58 of those that had both."}, "notes": ["The anisotropy is for 0 K, and includes the dipolar energy. We haven't tested the orbital moments against measurements.", "The remaining notes are on the crystal's structure and ground state.", "Without a U, r²SCAN can turn an insulating sulfide or selenide with moments into a metal, as r²SCAN did GaV₄S₈ in our tests, though most such metals had no gap in HSE06 either.", "r²SCAN can give a metal moments that are too large, or that the real one lacks, and can choose the wrong order."], "caution": "The crystal's structure or ground state is in some doubt; see the notes after the results.", "structure": {"cell": {"a": 3.388, "c": 21.485}, "sites": [["Ag", "3a", 0, 0, 0], ["Ni", "3b", 0, 0, 0.5], ["S", "6c", 0, 0, 0.1104]], "relaxed_in": "r²SCAN", "starting_structure": "a calculated one from the Alexandria database"}, "values": {"anisotropy_constant_MJ_per_m3": -0.15, "anisotropy_energy_meV_per_magnetic_atom": -0.066, "easy_plane_at_right_angles_to": "c", "direction_is_clear_of_the_k_point_error": true, "orbital_moments_μB": {"spins along c": {"Ni": 0.04, "S": -0.002}, "spins along a": {"Ni": 0.041, "S": 0.001}}}, "ground_state": {"method": "r²SCAN", "program": "dft", "energy_above_hull_meV_per_atom": 43, "magnetic_order": "antiferromagnetic"}, "notes_on_the_results": {"notes": ["In the calculated order, spins are parallel out to 6.78 Å, and opposed in all of the Ni–Ni pairs at 7.42 Å and in all at 8.16 Å. The real crystal's pattern can be another.", "Spin–orbit coupling is added to the collinear state by second variation. In r²SCAN the spin moments within atomic spheres are Ni ±0.80 μB.", "The spins lie in the plane at right angles to c. Along c they cost 0.066 meV per magnetic atom more, so K = −0.149 MJ/m³, to within about 0.014 from the k-points and how they are summed.", "In meV per magnetic atom, the energy along a less that along c is made of −0.046 from spin–orbit coupling in second variation with smearing, −0.013 from removing the smearing and −0.008 from the dipolar fields between the atoms (without a sample's shape). Half the change in each element's spin–orbit energy is Ag −0.032, Ni −0.055, S +0.042. That splits what two elements cause together equally between them, and would add up to the first part if second order were exact.", "Orbital moments are means over a site's atoms, projected on orthogonalised (Löwdin) atomic orbitals, in second variation, and positive where parallel to the atom's spin.", "The dipolar part is summed over the spin density of the run without spin–orbit coupling. It leaves out each atom's field on itself, taking an atom to be all the points that lie nearest to it.", "In its projected form, r²SCAN sees the spin density only along the direction that is being tested, so a tilt of the spins away from that direction has no exchange field.", "The finest k-mesh has 2,312 points. The directions' energies are summed on it by tetrahedra, which have no smearing but converge more slowly with the k-mesh. The density, the spin and orbital moments and the elements' shares have a Gaussian smearing of 0.1 eV. The PAW data and the cutoff, of 528 eV, are the defaults of the DFT code.", "The remaining notes are on the crystal's structure and ground state.", "The Ni ions lie on a symmetry axis and, by a rough count from the net moment, may have their d level partly filled, and no run started from a Jahn–Teller distortion that alternates from ion to ion. So r²SCAN could have missed a gap that needs such a distortion, or an order of the orbitals or charges."]}, "run_times": {"this_property": ["r²SCAN single point (8 atoms, 289 k-points, spin-polarised): 14 s on 4 vCPUs (Intel Xeon).", "NumPy and SciPy, dipolar sum over the spin density: 4 s on 4 vCPUs (Intel Xeon).", "r²SCAN single point with force-theorem magnetic anisotropy, continued from the converged state, 2 runs (8 atoms, 289 k-points, spin-polarised): 31 s and 96 s (2,312-point k-mesh for the non-self-consistent bands) on 4 vCPUs (Intel Xeon).", "Together these used 9.7 vCPU-minutes."]}}